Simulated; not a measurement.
{"material": "amorphous Sn₈₀Ga₂₀ oxide", "nominal_atomic_percent": {"Ga": 6.9, "O": 65.52, "Sn": 27.59}, "how_its_cells_were_made": "The learned potential PET-MAD-S 1.6 cooled 6 melts of about 100 atoms (starting temperature 3200 to 3500 K) at 71 to 76 K/ps, with its pressure corrected to DFT's, to 45% of their starting temperature, and then to 300 K in a few ps. VASP, in r²SCAN+rVV10 without spin, then relaxed each glass's atoms and volume at 0 K. Springs kept the hot anions from pairing. So fast a quench leaves more disorder than a real glass has, and the composition may really crystallise or unmix.", "cell": "Number 1 of 6. One cell's values scatter about the glass's.", "atoms_in_the_cell": {"Ga": 6, "O": 63, "Sn": 27}, "structure": {"method": "A learned potential's quench, last relaxed in r²SCAN+rVV10 by our DFT code.", "cubic_cell_side_angstrom": 10.604, "positions_angstrom": {"Ga": [[5.23, 4.43, 7.32], [7.32, 6.68, 7.17], [6.52, 5.43, 4.4], [4.89, 1.33, 8.09], [9.03, 9.65, 5.88], [3.44, 1.38, 0.08]], "O": [[4.75, 8.83, 4.92], [8.52, 0.71, 6.72], [0.99, 1.9, 3.73], [9.67, 8.95, 0.66], [1.64, 5.09, 0.97], [1.05, 4.44, 9.03], [1.78, 7.87, 1.43], [2.72, 6.77, 4.14], [5.8, 7.64, 7.54], [5.26, 0.95, 0.16], [6.74, 5.2, 8.13], [2.16, 7.26, 6.78], [7.21, 7.61, 0.47], [8.21, 8.7, 3.01], [4.77, 8.43, 9.88], [8.48, 1.78, 2.67], [3.47, 0.92, 4.01], [3.74, 9.16, 7.24], [7.79, 5.84, 5.66], [3.83, 3.34, 10.6], [4.02, 3.01, 5.57], [1.58, 9.04, 8.91], [9.95, 6.52, 1.6], [8.07, 9.71, 9.35], [7.38, 8.84, 5.71], [3.15, 1.16, 8.8], [5.13, 4.72, 3.53], [2.77, 10.12, 0.76], [4.28, 5.86, 0.87], [3.88, 5.33, 8.24], [5.74, 2.93, 8.26], [2.25, 1.89, 1.39], [1.79, 4.06, 5.82], [2.16, 0.05, 6.03], [5.02, 5.51, 5.85], [6.35, 7.0, 3.3], [6.86, 2.91, 5.01], [8.14, 5.12, 3.27], [10.56, 9.23, 6.8], [6.52, 3.81, 0.7], [7.79, 1.93, 10.07], [1.76, 9.18, 3.72], [8.75, 7.55, 7.87], [10.17, 3.4, 1.04], [9.46, 0.1, 4.39], [2.71, 6.99, 9.78], [0.09, 0.5, 9.35], [0.33, 0.08, 1.76], [0.03, 7.03, 9.57], [5.12, 0.8, 6.31], [9.14, 3.06, 8.29], [8.57, 5.42, 10.05], [7.35, 10.53, 1.28], [5.08, 9.03, 1.84], [6.57, 0.29, 4.01], [2.94, 3.89, 3.0], [0.55, 4.98, 3.5], [10.18, 7.27, 4.41], [10.32, 5.65, 6.74], [9.66, 3.4, 5.44], [0.95, 1.93, 7.05], [5.32, 2.28, 2.5], [5.93, 10.47, 8.47]], "Sn": [[0.2, 3.77, 7.27], [6.19, 9.73, 10.4], [2.09, 0.32, 2.7], [7.46, 3.85, 9.4], [8.76, 7.81, 9.85], [3.38, 4.92, 4.73], [10.43, 5.13, 0.07], [8.86, 0.94, 8.7], [5.73, 9.5, 6.68], [2.78, 8.72, 5.38], [4.66, 4.07, 1.74], [0.91, 9.42, 0.17], [6.2, 8.99, 3.54], [1.52, 0.16, 7.91], [0.3, 7.41, 7.59], [3.86, 7.43, 8.22], [8.51, 1.86, 4.8], [0.97, 6.96, 3.02], [9.58, 5.35, 4.77], [3.75, 7.82, 0.9], [9.08, 10.37, 2.35], [8.05, 6.84, 2.18], [5.28, 1.76, 4.5], [6.88, 1.89, 1.33], [2.19, 2.04, 5.36], [1.12, 3.4, 2.27], [2.87, 4.98, 9.96]]}}, "density": {"method": "The volume that VASP's r²SCAN+rVV10 gave after the learned potential's quench.", "known_error": "It was 4% from the measured density (root mean square) in 45 oxide glasses and dense films.", "g_per_cm3": 6.45}, "thermal_conductivity": {"method": "Calculated by the harmonic theory of Allen and Feldman, in r²SCAN+rVV10 without spin, by our plane-wave PAW DFT code. That relaxed the cell's atoms again at its volume, to 0.003 eV/Å, and found its force constants by perturbation theory, at 500 eV and Γ. They were interpolated to 4×4×4 wavevectors, with the long-ranged forces of the Born charges. A mode's diffusivity sums its couplings to the others by the heat flux, and we gave that sum's delta function a Gaussian's standard deviation of 1.2 meV, which is four spacings of the lower half of the modes. The modes have Bose–Einstein statistics, and the structure is frozen at every temperature. Anharmonicity, the long free paths of sound waves, any electrons' heat and a film's interfaces are left out.", "known_error": "It usually reads low, and it failed its check on films. For about 55 bulk oxide glasses at room temperature, it gave a median 0.8 of the measured value, and 0.65 to 1.1 for eight in ten. About a quarter of those were measured as diffusivities, which we multiplied by our own heat capacities. For 19 oxide and nitride films the median was 0.8 too, but that range was 0.5 to 1.6, and it predicted the changes between one laboratory's films no better than assuming none. In–Zn and In–Ga–Zn oxides read 0.45 to 0.75, and no oxide of Hf or Zr could be checked. Other temperatures are nearly unchecked, and the cold values can be much lower still, as Si₃N₄'s was at 100 K.", "at_300_k_w_per_m_k": 0.839, "along_x_y_and_z_at_300_k_w_per_m_k": [0.814, 0.795, 0.909], "by_temperature_w_per_m_k": {"100 K": 0.448, "150 K": 0.603, "200 K": 0.711, "250 K": 0.786, "300 K": 0.839, "400 K": 0.905, "500 K": 0.941, "600 K": 0.962}}, "dielectric_response": {"method": "Perturbation theory in r²SCAN+rVV10 by our DFT code, on a shifted 2×2×2 mesh, with the ions' part from the harmonic modes at Γ. One soft mode can dominate that part in a cell.", "known_error": "These weren't themselves checked against measurements. In 356 oxide cells both constants were a median 2% above those of a method in VASP, whose static constant erred by about 25% against measured oxides. That one was 1.6 to 1.8 times too high for five of nine films with much La or Zr, and only 0.4 to 0.6 of the four highest measured constants, those of Nb₂O₅, SrTa₂O₆, LaLuO₃ and a bismuth borate.", "electronic_dielectric_constant": 4.27, "static_dielectric_constant": 14.4, "mean_born_charges_e": {"Ga": 3.12, "O": -2.07, "Sn": 4.13}}, "run_times": ["r²SCAN+rVV10 relaxation, perturbation theory with a field and Allen–Feldman sums in our DFT code (96 atoms): 638 s on 16 vCPUs (Intel Xeon)."]}